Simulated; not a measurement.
{"formula": "SrAlSi5O2N7", "space_group": "P1", "property": "band gap under pressure", "method": {"name": "r²SCAN, from cells of slightly less and more volume with the shape and atoms relaxed, at 0 K", "program": "dft", "known_error": "In our tests of r²SCAN on nine mostly stiff crystals without moments, the gap's dE/d ln V was on average 1.0 eV from the measured one and its dE/dP 7 meV per GPa, though a soft crystal's error per GPa can be many times that."}, "notes": ["The remaining notes are on the crystal's structure and ground state.", "The gap in r²SCAN is typically 20 to 30% too narrow, by our tests."], "caution": "Some of these results are doubtful; see the notes after them.", "values": {"gap_slope_with_pressure_meV_per_GPa": null, "gap_slope_with_log_volume_eV": null, "least_direct_gap_slope_with_log_volume_eV": null, "hydrostatic_bulk_modulus_GPa": null}, "structure": {"cell": {"a": 4.897, "b": 6.782, "c": 6.814, "alpha": 74.94, "beta": 69.41, "gamma": 68.91}, "sites": [["Sr", "1a", 0, 0, 0], ["Al", "1a", 0.5637, 0.4952, 0.1316], ["Si", "1a", 0.065, 0.2982, 0.3182], ["Si", "1a", 0.2277, 0.8231, 0.4648], ["Si", "1a", 0.2449, 0.4329, 0.8385], ["Si", "1a", 0.5581, 0.1079, 0.518], ["Si", "1a", 0.7322, 0.624, 0.6439], ["O", "1a", 0.3531, 0.7394, 0.2334], ["O", "1a", 0.8157, 0.4651, 0.4758], ["N", "1a", 0.0548, 0.651, 0.6694], ["N", "1a", 0.3768, 0.193, 0.754], ["N", "1a", 0.4328, 0.2638, 0.3018], ["N", "1a", 0.5072, 0.5268, 0.8728], ["N", "1a", 0.5132, 0.8595, 0.5328], ["N", "1a", 0.958, 0.0652, 0.4276], ["N", "1a", 0.9814, 0.4039, 0.0828]], "relaxed_in": "r²SCAN", "starting_structure": "a calculated one from the Materials Project"}, "ground_state": {"method": "r²SCAN", "program": "dft", "energy_above_hull_meV_per_atom": 21, "band_gap_eV": 3.97, "magnetic_order": "none"}, "notes_on_the_results": {"notes": ["Under pressure the structure rearranges, with atoms moving by up to 0.15 Å, so the numbers that follow may be far off, and don't count as results. With 2% less and more volume (steps of 0.02 in ln V), and the shape and atoms relaxed, the pressure changes by +2.80 and −2.98 GPa, which is a bulk modulus of 144 GPa. Each 1% of volume changes a by 0.43%, b by 0.23% and c by 0.34%, and the angles too. The r²SCAN gap changes by +129 meV when squeezed and by −142 meV when stretched, so dE/d ln V is −6.79 eV and dE/dP is 47.0 meV per GPa. The least direct gap changes by +205 meV when squeezed and by −220 meV when stretched, so its dE/d ln V is −10.62 eV and its dE/dP is 73.6 meV per GPa."]}, "run_times": {"this_property": ["r²SCAN relaxation in a fixed cell, 11 runs (16 atoms, 240 k-points): from 24 s (2 steps) to 55 s (6 steps) on 16 vCPUs (AMD EPYC), summing to 7.7 min.", "r²SCAN single point with band energies, 3 runs (16 atoms, 60 k-points, bands at 103 k-points): 11 to 14 s each on 16 vCPUs (AMD EPYC), summing to 38 s.", "Together these used 2.2 vCPU-hours."]}}